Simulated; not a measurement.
{"series": "Knocking Si, kicked with any ligands of its own, off Si(111), with one H on each top Si atom, along the normal, after a modification (added HCl)", "what_changes": "the coverage, and with it the site", "about": "These values are gathered from the members' own records, and the series may have further members that aren't given here. A pair of members is compared in the methods that have both. The methods disagree on it if two put it in opposite orders, each by more than any stated margin, and it's otherwise too close to tell if one is within that margin. Signs are counted likewise. A percentage is null where the mean size is within the margin. Agreement between methods doesn't show that they're right.", "quantities": [{"quantity": "the least kick that takes it off, in eV", "methods_and_checks": ["Molecular dynamics in r²SCAN in VASP, on few k-points, with each threshold found to within 3%. Where surfaces are compared, each has one site, chosen for its few bonds to the host, and beside a foreign atom if any is. It needn't be the easiest site. A group's atoms all get the same velocity, and the threshold for a recoil of just one of them could be quite different. A sample was searched again in other functionals. Three thresholds in r²SCAN were checked against electron-beam damage. A threshold's largest part is the energy to free an atom, which was checked by 24 elements' cohesive energies, without zero-point or spin–orbit terms. In r²SCAN those are a mean of 0.36 eV (6%) off, and the differences between elements 0.51 eV (25%), of which 94% have the right sign. The three thresholds meet the marks that were set beforehand, but those differences miss theirs, of 20%, so a comparison between elemental solids is rough."], "members": [{"member": "none: SiH from atom 45, with 3 bonds to Si", "r²SCAN": 8.51}, {"member": "1 in the cell, or 0.9 per nm²: SiCl from atom 59, with 3 bonds to Si", "r²SCAN": 9.21}, {"member": "2 in the cell, or 1.7 per nm²: SiH₂ from atom 48, with 2 bonds to Si", "r²SCAN": 6.35}, {"member": "3 in the cell, or 2.6 per nm²: SiCl₃ from atom 75, with 1 bond to Si", "r²SCAN": 3.9}, {"member": "4 in the cell, or 3.5 per nm²: SiCl₃ from atom 59, with 1 bond to Si", "r²SCAN": 3.77}, {"member": "6 in the cell, or 5.2 per nm²: SiCl₃ from atom 55, with 1 bond to Si", "note": "SiCl₃(SiH₂) leaves.", "r²SCAN": 5.79}]}, {"quantity": "the frozen removal energy, in eV", "methods_and_checks": ["In VASP, on few k-points. The energy to take the kicked atoms far away with every atom frozen, theirs and the slab's, as single points on the r²SCAN structure. The slab and the free atoms are each neutral, and each the lowest that a few starting spins led to. The other methods start from r²SCAN's electronic states, and only rVV10 has long-range dispersion. Nothing relaxes, so it's more than a desorption energy. It can't be measured."], "members": [{"member": "none: SiH from atom 45, with 3 bonds to Si", "r²SCAN": 6.95, "r²SCAN+rVV10": 7.11, "PBEsol": 6.85, "RPBE": 6.1, "HSE06": 7.1}, {"member": "1 in the cell, or 0.9 per nm²: SiCl from atom 59, with 3 bonds to Si", "r²SCAN": 6.3, "r²SCAN+rVV10": 6.54, "PBEsol": 6.13, "RPBE": 5.34, "HSE06": 6.42}, {"member": "2 in the cell, or 1.7 per nm²: SiH₂ from atom 48, with 2 bonds to Si", "r²SCAN": 5.0, "r²SCAN+rVV10": 5.07, "PBEsol": 5.11, "RPBE": 4.34, "HSE06": 4.96}, {"member": "3 in the cell, or 2.6 per nm²: SiCl₃ from atom 75, with 1 bond to Si", "r²SCAN": 2.84, "r²SCAN+rVV10": 3.17, "PBEsol": 2.96, "RPBE": 2.23, "HSE06": 2.78}, {"member": "4 in the cell, or 3.5 per nm²: SiCl₃ from atom 59, with 1 bond to Si", "r²SCAN": 2.79, "r²SCAN+rVV10": 3.15, "PBEsol": 2.9, "RPBE": 2.17, "HSE06": 2.71}, {"member": "6 in the cell, or 5.2 per nm²: SiCl₃ from atom 55, with 1 bond to Si", "r²SCAN": 3.09, "r²SCAN+rVV10": 3.39, "PBEsol": 3.21, "RPBE": 2.62, "HSE06": 3.05}], "agreement": {"margin": 0.1, "all methods": {"on_each_member's_sign": {"agree": 6, "disagree": 0}, "on_each_pair's_order": {"agree": 14, "disagree": 0, "too_close_to_tell": 1}}, "r²SCAN+rVV10 against r²SCAN": {"on_each_member's_sign": {"agree": 6, "disagree": 0}, "on_each_pair's_order": {"agree": 14, "disagree": 0, "too_close_to_tell": 1}, "mean_difference": 0.243, "mean_absolute_difference_as_percent_of_the_mean_size": 5.4, "mean_absolute_difference_in_changes_between_members_as_percent_of_their_mean_size": 6.1}, "PBEsol against r²SCAN": {"on_each_member's_sign": {"agree": 6, "disagree": 0}, "on_each_pair's_order": {"agree": 14, "disagree": 0, "too_close_to_tell": 1}, "mean_difference": 0.0317, "mean_absolute_difference_as_percent_of_the_mean_size": 2.7, "mean_absolute_difference_in_changes_between_members_as_percent_of_their_mean_size": 6.4}, "RPBE against r²SCAN": {"on_each_member's_sign": {"agree": 6, "disagree": 0}, "on_each_pair's_order": {"agree": 14, "disagree": 0, "too_close_to_tell": 1}, "mean_difference": -0.695, "mean_absolute_difference_as_percent_of_the_mean_size": 15.5, "mean_absolute_difference_in_changes_between_members_as_percent_of_their_mean_size": 9.7}, "HSE06 against r²SCAN": {"on_each_member's_sign": {"agree": 6, "disagree": 0}, "on_each_pair's_order": {"agree": 14, "disagree": 0, "too_close_to_tell": 1}, "mean_difference": 0.00833, "mean_absolute_difference_as_percent_of_the_mean_size": 1.8, "mean_absolute_difference_in_changes_between_members_as_percent_of_their_mean_size": 5.1}}}]}